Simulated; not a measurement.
{"film": "amorphous InGaZnO₄ (cooled at 3 K/ps)", "defect": "one H in an oxygen vacancy", "method": "Plane-wave PAW DFT in VASP 6.6.1, with the potentials In_d, Ga_d_GW, Zn, O and H, at 450 eV, in a periodic amorphous cell of about 72 metal atoms, made self-consistent at the one k-point (¼, ¼, ¼). Each run begins with a rough one in PBEsol, which in a charged cell gives a BRMIX warning, as it starts from neutral atoms. Every run is a single point at a structure that r²SCAN relaxed in our DFT code, in a cell that a learned potential had quenched. A defect's structure is a minimum from a search about one site. It needn't be the lowest there, nor its charge the stable one. The cell has one defect for about 100 O, and a uniform background cancels any charge. Its O are matched to the perfect film's by the least movement, which also names any vacant site, and a distance from the defect is from the nearest of that site and its H. r²SCAN and LAK are meta-GGAs, and HSE06 is a screened hybrid. A shift is a core electron's binding energy, as XPS sees it, less its element's mean in the perfect cell. An initial-state shift has no hole, and is that of the depth of r²SCAN's 1s level, for the metals too. A shift with the hole comes from the cost in total energy of taking an electron from one atom's O 1s, In 3d, Ga 2p or Zn 2p shell and out of the cell, while the valence electrons relax, without spin, and the atoms and the other core electrons are held. That cost less the 1s level's depth is set against its mean over eight O, or two atoms of that metal, drawn at random from the perfect cell, and the difference is added to the initial-state shift. A defect's cell is aligned with the perfect one on the levels of the half of the atoms that lie furthest from the defect. The atoms described are any hydroxyl's O, the nearest metal to any H on metal and, where electrons are trapped, the nearby metal or pair of metals whose spheres gain most s electrons in r²SCAN. Beside an H, those must also match the metals that hold the electrons in our DFT code. If that leaves no O or no metal, the most changed one is added, which is that within 4 Å whose 1s level the defect moves most, up or down. In, Ga and Zn count as bonded to O within 2.65, 2.35 and 2.5 Å, and to H within 2.45, 2.2 and 2.25, and H to O within 1.3.", "film's_making": "The film is modelled by 8 cubic, periodic and stoichiometric cells of 168 atoms, with no surface and no hydrogen of their own. A learned potential cooled each from a melt, at 3 K/ps from 1,900 to 700 K, at no pressure. r²SCAN relaxed the cells to zero pressure, though a cube keeps a shear stress of about 1 GPa, and aged them: it put a vacancy (neutral, and +2) or a proton at each O, or a hydride beside each metal atom, relaxed, undid that and relaxed again, and kept any form that was over 0.04 eV lower with no O–O or metal–metal bond. A wider search can still find lower ones. A sputtered or ALD film isn't made so, and its structure may differ.", "known_errors": "An initial-state shift can have the wrong sign beside a defect: in our first 450 or so defects, r²SCAN's hole added 0.4 to 1.0 eV at a hydroxyl, and took 0.3 to 1.0 eV from a metal with trapped electrons, 0.2 ± 0.1 from a hydride's metal and 0.1 ± 0.2 from an O beside a vacancy. Beside a charged defect that was alone, with no free carriers, the shifts would be roughly 0.2 eV higher for each positive charge and lower for each negative one, which can be 100% of them, and that isn't added. The few drawn atoms leave the zero of the shifts with a hole unsure by about 0.04 eV, or 8% of a shift of 0.5 eV. In five defects' cells, a cutoff of 600 eV or four k-points moved r²SCAN's shifts by at most 0.01 eV, or 2% of their mean size. Between gases, such shifts were within about 5% of those of PySCF with all electrons, though each metal had only two or three gases. No larger cell was tried, and no second code has repeated a film.", "lab_check": "Against hydroxyls' measured O 1s shifts in eight crystalline hydroxides and oxyhydroxides, r²SCAN's were 14% (0.16 eV) off on average, mostly too small, which passes our bar of 25%. LAK's and HSE06's were 12% off. In amorphous InGaZnO₄, ZnGa₂O₄ and ZnAl₂O₄, seven separations of O 1s from a metal's line, less the same in that metal's own oxide, were 92% (0.23 eV) off in r²SCAN, which misses that bar, though the sources themselves scatter by 0.1 to 0.3 eV. The shifts of metal–metal bonds in GaSe and InSe had the right sign and were 33% too small, but are too few for a test. No shift at a vacancy or a hydride was checked.", "series": "XPS shifts: single H atoms in oxygen vacancies in amorphous InGaZnO₄ (cooled at 3 K/ps)", "cell": {"name": "cell 6, site 88", "atoms_with_no_defect": "In24 Ga24 Zn24 O96", "side_Å": 12.9, "film's_density_g/cm³": 5.88}, "charge": "+1", "hydrogen_is": "H on metal", "metals_about_the_vacant_site_in_the_perfect_film": "In2Zn2", "atoms_within_4_Å_of_the_defect_or_described_below,_by_their_numbers_in_this_cell,_xyz_in_Å": "the vacant site: 0.18 0.08 0.21; H 167: 0.00 0.00 0.00; Zn 63: -1.25 -0.95 1.02; In 10: 1.21 0.68 -1.36; Zn 65: 1.85 -1.30 1.01; In 4: -0.60 2.21 1.02; O 76: -1.08 0.62 2.33; O 163: 0.26 -1.60 2.11; O 157: 2.81 0.32 0.12; O 159: 1.03 2.64 -0.30; O 145: -0.65 0.95 -2.49; O 122: -1.52 -1.86 -1.60; O 96: 1.67 -2.38 -0.59; O 81: -2.38 1.83 0.06; Ga 41: -2.24 1.52 -1.73; Zn 64: 0.04 -0.13 3.73; O 158: -2.76 -2.11 0.97; In 20: -0.04 -3.42 -1.43; O 164: 2.74 -0.20 -2.68; Zn 53: 3.51 1.95 0.95; O 151: 1.71 0.98 3.76; In 15: -1.44 -0.90 -3.59", "atoms": [{"line": "O 1s of atom 76", "is": "the most changed O within 4 Å", "neighbours_(and_how_many_O_each_metal_has)": "Zn at 1.89 Å (4 O), Zn at 1.95 Å (5 O), Zn at 2.05 Å (3 O), In at 2.11 Å (4 O)", "from_the_defect_Å": 2.52, "in_the_perfect_film": "Zn at 1.85 Å (4 O), Zn at 1.92 Å (5 O), Zn at 2.07 Å (4 O), In at 2.13 Å (5 O)", "moved_from_there_Å": 0.2, "initial-state_shift_in_r²SCAN_eV": 0.22, "of_which_the_change_from_the_perfect_film_eV": 0.55, "shift_with_the_hole_eV": {"r²SCAN": 0.16, "LAK": 0.12, "HSE06": 0.17}}, {"line": "Zn 2p of atom 63", "is": "the nearest metal to an H on metal", "neighbours": "O at 1.91, 1.97 and 2.05 Å; H at 1.87 Å; nearest metal Zn at 3.12 Å", "from_the_defect_Å": 1.87, "in_the_perfect_film": "O at 1.91, 1.98, 2.02 and 2.07 Å; nearest metal Zn at 2.95 Å", "moved_from_there_Å": 0.11, "initial-state_shift_in_r²SCAN_eV": 0.57, "of_which_the_change_from_the_perfect_film_eV": 0.62, "shift_with_the_hole_eV": {"r²SCAN": 0.32, "LAK": 0.34, "HSE06": 0.33}}], "other_atoms_within_4_Å": {"columns": "the atom (and its neighbours), its distance from the defect in Å, its initial-state shift in r²SCAN, and the change in that from the perfect film, in eV", "rows": ["In 10 (5 O and 1 H, was 6 O) 1.94 0.72 0.39", "Zn 65 (4 O, was 5 O) 2.31 0.13 0.57", "In 4 (4 O, was 5 O) 2.40 0.59 0.62", "O 163 (GaZn3) 2.54 -0.17 0.45", "O 157 (In2Zn2) 2.64 0.46 0.38", "O 159 (In2Ga, was In2GaZn) 2.74 0.43 0.27", "O 145 (In2Ga) 2.74 0.06 0.04", "O 122 (In2Ga) 2.89 -0.14 0.08", "O 96 (InGaZn) 2.97 -0.09 0.20", "O 81 (In2Ga) 3.00 0.31 0.25", "Ga 41 (4 O) 3.21 -0.07 0.02", "Zn 64 (5 O) 3.53 0.13 0.28", "O 158 (GaZn2) 3.61 -0.23 0.00", "In 20 (5 O) 3.70 -0.12 0.09", "O 164 (In4) 3.84 0.45 0.04", "Zn 53 (4 O) 3.89 0.44 0.18", "O 151 (GaZn3) 3.97 0.42 0.09", "In 15 (7 O) 3.97 0.55 0.07"]}, "initial-state_shifts_in_r²SCAN_of_the_cell's_95_O": {"mean_change_from_the_perfect_film_of_the_11_within_4_Å_eV": 0.21, "greatest_eV": {"here": 0.98, "at_the_same_sites_in_the_perfect_film": 0.91}, "number_over_+0.8_eV": {"here": 3, "at_the_same_sites_in_the_perfect_film": 2}}, "rough_addition_to_the_shifts_beside_the_defect_if_it_were_alone,_with_no_background_or_free_carriers,_as_a_point_charge_in_the_film's_calculated_static_permittivity_eV": 0.2, "mean_seconds_for_one_hole_on_16_vCPUs,_with_the_last_two_starting_from_r²SCAN's_orbitals": {"the start in PBEsol": 258, "r²SCAN": 412, "LAK": 462, "HSE06": 2590}, "run_times": ["r²SCAN ground state, with core levels and field gradients, in VASP, 2 runs (168 atoms): 634 to 799 s each on 16 vCPUs (AMD EPYC, Intel Xeon).", "single points with a core hole in r²SCAN, then LAK, then HSE06, in VASP, 2 runs (168 atoms): 3,395 to 4,052 s each on 16 vCPUs (AMD EPYC, Intel Xeon).", "LAK ground state, with core levels and field gradients, in VASP (168 atoms): 1,087 s on 16 vCPUs (Intel Xeon).", "HSE06 ground state, with core levels and field gradients, in VASP (168 atoms): 2,995 s on 16 vCPUs (Intel Xeon)."]}